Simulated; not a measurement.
{"formula": "MgV4O10·4H2O", "space_group": "P-1", "property": "surface energy and band edges", "of": {"face": "(0 1 0)", "termination": "O, with O at 0.09 Å and H at 0.19 Å beneath it as cut"}, "method": {"name": "r²SCAN+U (U = 1 eV on V) on a slab, with HSE06 for the band edges that are marked so", "program": "dft", "known_error": "Magnets with a gap are untested, and on ten faces of other crystals ionisation energies were on average 0.8 eV too low in r²SCAN and 0.4 eV off in HSE06, and up to 1.7 and 1.1 too low. No slab in those tests had a U."}, "notes": ["The slab was started in the crystal's magnetic order, and no other was tried at the face.", "The band edges are the crystal's own, and leave out the face's states in the gap.", "The moments are sizes, for each element's outermost atoms, however deep those lie. Each is within a sphere whose radius is about 0.4 of its atom's shortest bond, so a change in that bond at the face changes the value by that alone.", "The cut breaks 4.3 V–O (2.01 Å) bonds per nm², for the two new faces together.", "In the slab's middle, the orbitals that have a U started from the crystal's own filling. Near its faces they went on from a thinner slab's, which had started from that too. The free atoms were slightly shaken. The outer ions' other fillings weren't searched, and one may lie lower.", "The slab is bare and stoichiometric. A learned potential (PET-OMat) chose its cut and starting positions, from which r²SCAN+U relaxed it, with its middle held. A reconstruction may have been missed.", "The remaining notes are on the crystal's structure and ground state.", "r²SCAN+U can choose the wrong magnetic order, or give one to a crystal that really has none.", "A U can give moments to a compound with one d electron that really has none, as it does the metal SrVO₃, and VO₂, whose ions really pair."], "caution": "Some of these results are doubtful; see the notes after them.", "structure": {"cell": {"a": 6.292, "b": 6.467, "c": 7.958, "alpha": 85.46, "beta": 67.28, "gamma": 78.93}, "sites": [["Mg", "1a", 0, 0, 0], ["V", "2i", 0.226, 0.3388, 0.3994], ["V", "2i", 0.2756, 0.8202, 0.5328], ["O", "2i", 0.1146, 0.6279, 0.51], ["O", "2i", 0.1415, 0.282, 0.9177], ["O", "2i", 0.1735, 0.8914, 0.7448], ["O", "2i", 0.2497, 0.0331, 0.3949], ["O", "2i", 0.2777, 0.8701, 0.0687], ["O", "2i", 0.3423, 0.3857, 0.1847], ["O", "2i", 0.4324, 0.2899, 0.5314], ["H", "2i", 0.1889, 0.3562, 0.9948], ["H", "2i", 0.2498, 0.2948, 0.7928], ["H", "2i", 0.3059, 0.9236, 0.1674], ["H", "2i", 0.415, 0.7735, -0.0062]], "relaxed_in": "r²SCAN+U (U = 1 eV on V)", "starting_structure": "a calculated one from the Materials Project", "slab": {"atoms": 81, "thickness_A": 19.0, "surface_cell": {"a": 6.29, "b": 7.96, "gamma": 112.7}}}, "values": {"surface_energy_J_per_m2": 0.35, "ionisation_energy_eV": 6.02, "electron_affinity_eV": 4.24, "ionisation_energy_hse06_eV": 7.03, "electron_affinity_hse06_eV": 3.84, "gap_at_face_eV": 1.42, "filled_surface_states_above_valence_top_eV": 0.36, "tensile_surface_stress_averaged_over_directions_N_per_m": 0.5, "outer_atoms_move_out_from_slab_middle_A": {"O": -0.01}, "moment_within_spheres_of_topmost_atoms_μB": {"V": 0.65}, "their_moment_within_spheres_in_the_crystal_μB": {"V": 0.68}}, "ground_state": {"method": "r²SCAN+U", "program": "dft", "energy_above_hull_meV_per_atom": 0, "magnetic_order": "ferromagnetic", "kind_of_order_is_decided_in_this_method": false}, "notes_on_the_results": {"notes": ["In HSE06 the crystal and the slab may have their open shells in different states, so its band edges are less sure.", "The surface stress isn't converged with thickness: a thinner slab gives 0.9 N/m.", "The remaining notes are on the crystal's structure and ground state.", "The magnetic order is undecided, since the lowest states are too close to rank with confidence.", "The gap depends on the order: in r²SCAN+U and on the same k-points, another state, with opposed spins and no net moment, has a gap that is 0.21 eV wider."]}, "run_times": {"this_property": ["The learned potential PET-OMat, first guess at the structure, which DFT may not use (27 atoms): 12 s on 4 vCPUs (AMD EPYC).", "The learned potential PET-OMat, screening and relaxations of candidate slabs, 5 runs: from 2.4 min (at most 96 atoms, 1 face) to 9.6 min (at most 96 atoms, 12 faces) on 16 vCPUs, summing to 24 min.", "r²SCAN+U relaxation in a fixed cell, 9 runs (spin-polarised): from 30 s (27 atoms, 60 k-points, 7 steps) to 2.1 min (81 atoms, 9 k-points, cell with vacuum, 8 steps) on 16 vCPUs, summing to 12 min.", "r²SCAN+U single point, 17 runs (spin-polarised): from 10 s (27 atoms, 60 k-points) to 10 min (81 atoms, 16 k-points, cell with vacuum) on 16 vCPUs, summing to 36 min.", "r²SCAN+U single point (81 atoms, 81 k-points, spin-polarised, cell with vacuum): 13 min on 32 vCPUs (AMD EPYC).", "r²SCAN+U single point with band energies, 4 runs (spin-polarised): from 29 s (27 atoms, 36 k-points, bands at 1 k-point) to 1.9 min (81 atoms, 12 k-points, bands at 20 k-points, cell with vacuum) on 16 vCPUs, summing to 6.0 min.", "HSE06 single point with band energies (27 atoms, 36 k-points, bands at 3 k-points, spin-polarised): 57 s on 16 vCPUs (AMD EPYC).", "HSE06 single point, 3 runs (54 atoms, 4 k-points, spin-polarised, cell with vacuum): 23 to 38 min each on 16 vCPUs, summing to 91 min.", "Together these used 52 vCPU-hours.", "These runs were for 5 cuts of its faces together."]}}